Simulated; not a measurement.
{"formula": "Ca3Pu2ZrN6", "space_group": "C2/m", "property": "relaxed structure and formation energy", "method": {"name": "r²SCAN", "program": "dft", "known_error": "On compounds of Pa to Cm in our tests, with or without rVV10, it missed over 50 measured formation enthalpies by 0.07 to 0.08 eV per atom and 147 volumes by 2.2% on average."}, "notes": ["A learned potential took the relaxation's first steps, and DFT finished it. No distortion of lower symmetry was looked for, except any that an order of spins or orbitals brings, so the crystal may be unstable against one.", "The hull is built from a list of measured and predicted phases of these elements, in the same method. Most of those were relaxed by a learned potential and then loosely by DFT, which in a few left the potential's cell as it was.", "In our tests the cohesive energies of 22 transition metals missed by 0.4 eV per atom on average, and a compound carries its elements' errors in proportion.", "In our tests the cohesive energies of Th to Cm missed by up to 1 eV per atom.", "The density takes Pu's mass number as 244.", "A label such as Ca1 counts that element's sites, in the structure's order.", "Our list of phases has no other structure of this formula, so none was compared.", "A partly filled 5f shell has several states in r²SCAN, and a calculation can end in one that is up to 0.1 eV per atom above the lowest, with another gap and another ranking of the magnetic orders.", "The moments on plutonium are the spins alone, without the orbital moment, which opposes the spin and is usually as large or larger. The real moments on plutonium, and their order, may be quite different, or they may vanish.", "Plutonium has no stable isotope, so this crystal is radioactive.", "r²SCAN can choose the wrong magnetic order, or give one to a crystal that really has none."], "caution": "Some of these results are doubtful; see the notes after them.", "values": {"formation_energy_eV_per_atom": -1.556, "energy_above_hull_meV_per_atom": 0, "cohesive_energy_eV_per_atom": 5.49, "band_gap_eV": 0.4, "density_g_per_cm3": 7.49, "volume_Å3_per_atom": 14.47, "magnetic_order": "ferromagnetic", "kind_of_order_is_decided_in_this_method": false, "net_moment_μB_per_formula_unit": 8.0, "dimensions_of_bonding": 3, "is_polar": false, "nearest_neighbours_Å": {"Zr–N": 2.28, "Pu–N": 2.36, "Ca–N": 2.51}, "neighbours": {"Ca1": "6 N (4 at 2.52 and 2 at 2.60 Å) [CaN₆ octahedron, angles 83 to 97°]", "Ca2": "6 N (2 at 2.51, 2 at 2.52 and 2 at 2.62 Å) [CaN₆ octahedron, angles 83 to 96°]", "Pu": "6 N at 2.36 Å, 3 Zr at 3.44 Å, 3 Pu (2 at 3.44 and 1 at 3.45 Å) and 6 Ca (4 at 3.45 and 2 at 3.47 Å) [PuN₆ octahedron, angles 83 to 95°]", "Zr": "6 N at 2.28 Å, 6 Pu at 3.44 Å and 6 Ca (4 at 3.44 and 2 at 3.45 Å) [ZrN₆ octahedron, angles 86 to 94°]", "N1": "1 Zr at 2.28 Å, 2 Pu at 2.36 Å and 3 Ca (2 at 2.51 and 1 at 2.60 Å)", "N2": "1 Zr at 2.28 Å, 2 Pu at 2.36 Å and 3 Ca (2 at 2.52 and 1 at 2.62 Å)"}, "shortest_distances_of_other_pairs_Å": {"Ca–Ca": 3.38}, "lowest_mixture_of_other_formulas": [{"formula": "CaPuN2", "space_group": "R-3m", "share_of_atoms": 0.667, "formation_energy_eV_per_atom": -1.448, "structure_is_from": "Alexandria"}, {"formula": "CaZrN2", "space_group": "R-3m", "share_of_atoms": 0.333, "formation_energy_eV_per_atom": -1.767, "structure_is_from": "the Materials Project"}], "energy_above_that_mixture_meV_per_atom": -2}, "structure": {"cell": {"a": 5.959, "b": 10.321, "c": 5.987, "beta": 109.38}, "sites": [["Ca", "2a", 0, 0, 0], ["Ca", "4g", 0, 0.3364, 0], ["Pu", "4h", 0, 0.167, 0.5], ["Zr", "2d", 0, 0.5, 0.5], ["N", "4i", 0.2491, 0, 0.717], ["N", "8j", 0.2339, 0.3384, 0.7178]], "relaxed_in": "r²SCAN", "before_relaxation": {"source": "a calculated one from the Alexandria database", "space_group": "C2/m", "cell": {"a": 5.954, "b": 10.313, "c": 5.986, "beta": 109.35}, "sites": [["Ca", "2a", 0, 0, 0], ["Ca", "4g", 0, 0.3354, 0], ["Pu", "4h", 0, 0.1668, 0.5], ["Zr", "2d", 0, 0.5, 0.5], ["N", "4i", 0.2426, 0, 0.7148], ["N", "8j", 0.2359, 0.3355, 0.7144]]}}, "notes_on_the_results": {"notes": ["Through its 6 N, each Ca shares edges with 6 Ca, 4 Pu and 2 Zr, and corners with 4 Pu and 2 Zr. Through its 6 N, Pu shares edges with 6 Ca, 3 Pu and 3 Zr, and corners with 6 Ca. Through its 6 N, Zr shares edges with 6 Ca and 6 Pu, and corners with 6 Ca.", "The formation energy is relative to fcc Ca, distorted δ-Pu (not its usual form, antiferromagnetic in r²SCAN, unlike the real metal), ω-Zr (lower in r²SCAN than its usual form) and N₂ molecules.", "The magnetic order is undecided, since the lowest states are too close to rank with confidence.", "The gap depends on the order: in r²SCAN and on the same k-points, another state, with opposed spins and no net moment, has a gap that is 0.12 eV wider.", "A distortion to a lower symmetry shifts atoms by up to 0.03 Å, which is averaged out in the structure that is given. Before that averaging, Pu has 6 N at 2.34 to 2.38 Å.", "Whether the band gap is direct is left open, since the calculated cell, of 48 atoms, is nearly 4 copies of a smaller one, whose bands it folds together. r²SCAN puts the filled 5f levels of plutonium too high and the empty ones too low, so the real gap may be much wider than r²SCAN's. Spin–orbit coupling, which is left out, splits the 5f bands of plutonium, and may change the band gap markedly.", "A further run with spin–orbit coupling isn't counted, since we couldn't show that it has the same state of the electrons.", "The bands are those of the cell of 48 atoms that gives the energy. It is made of copies or near copies of a smaller one, of 12 atoms, but a fresh run in that ended 4.6 meV per atom higher, with a gap of 0.24 eV on its own k-mesh. Such a difference can come from another state of the electrons, from a slight distortion that is lost, or from the k-mesh.", "A further start on the same structure and k-points, with the DFT code's light search for a lower state, ended at the same energy. That search tries few states, and is no full test of this one's stability, so there may be a lower one, with other bands."]}, "run_times": {"relaxation_and_ground_state": ["The learned potential PET-OMat, first guess at the structure, which DFT may not use (12 atoms): 9 s on 4 vCPUs (AMD EPYC).", "r²SCAN single point, 7 runs (12 atoms, spin-polarised): from 84 s (4×4×4 k-mesh) to 2.1 min (84 k-points, light settings) on 4 vCPUs (Intel Xeon), summing to 12 min.", "r²SCAN single point, 19 runs (spin-polarised): from 14 s (24 atoms, 45 k-points, light settings) to 5.5 min (48 atoms, 64 k-points) on 16 vCPUs, summing to 22 min.", "r²SCAN relaxation, 4 runs (spin-polarised): from 3.3 min (24 atoms, 60 k-points, 8 steps) to 15 min (48 atoms, 32 k-points, 9 steps) on 16 vCPUs, summing to 34 min.", "r²SCAN single point with band energies, 2 runs (48 atoms, 64 k-points, spin-polarised): 6.2 min (bands at 69 k-points) and 12 min (bands at 36 k-points) on 16 vCPUs (Intel Xeon).", "r²SCAN single point with band energies (12 atoms, 84 k-points, bands at 13 k-points, spin-polarised): 1.9 min on 4 vCPUs (Intel Xeon).", "r²SCAN+SOC single point with band energies, 2 runs (12 atoms, 84 k-points): 77 s (bands at 13 k-points) and 3.4 min (with a search for the band edges over many further k-points) on 16 vCPUs (AMD EPYC).", "r²SCAN single point with a light search for a lower state (48 atoms, 64 k-points, spin-polarised): 13 min on 16 vCPUs (Intel Xeon).", "Together these used 25 vCPU-hours."]}}